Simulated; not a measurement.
{"formula": "AgZnPS4", "space_group": "Pna2_1", "property": "spontaneous polarisation and its reversal", "method": {"name": "r²SCAN, by the Berry phase along a path from a relaxed non-polar structure, at 0 K", "program": "The DFT code, with our own scripts for that structure, the path, the branch and the barrier", "known_error": "No measurement tests this route's polarisation, but those of 22 ferroelectric phases were typically 28% from the measured ones in our tests."}, "notes": ["The polarisation by this route is the change from the reference, a non-polar structure halfway to the reversed crystal, on the one branch that the Berry phase follows over 11 points of a path from there to the crystal, which are interpolated and not relaxed. It is the charge that this route carries, and one that moves other atoms, or turns whole molecules, can give another size or the opposite sign.", "The reference was relaxed with its symmetry held, and is given with its own axes, origin and order of sites.", "The reference is the top of the path. Another route could be easier.", "The ideal field comes from the path's steepest slope of the energy against the polarisation, with the whole crystal turning over at once. Real crystals switch at far lower fields, by moving the walls between domains, if they don't break down first.", "Of six far references that were found, DFT was given only the two that a learned potential, PET-OMat, chose after relaxing each itself. No value here is the potential's.", "Beside a near reference, a far one is taken for the top of the polar well only where a firm path with a low barrier leads to it.", "The remaining notes are on the crystal's structure and ground state.", "r²SCAN puts Cu's and Ag's filled d levels too high, so such a compound's gap is typically 0.6 to 1.1 eV too narrow, and can close."], "caution": "Some of these results are doubtful; see the notes after them.", "structure": {"cell": {"a": 12.589, "b": 7.609, "c": 6.117}, "sites": [["Ag", "4a", 0.0731, 0.2195, 0], ["Zn", "4a", 0.1589, 0.4846, 0.4966], ["P", "4a", 0.0952, 0.7314, 0.9945], ["S", "4a", 0.0624, 0.2326, 0.4133], ["S", "4a", 0.113, 0.7482, 0.3295], ["S", "4a", 0.168, 0.9465, 0.8549], ["S", "4a", 0.1696, 0.5099, 0.881]], "relaxed_in": "r²SCAN", "starting_structure": "a measured one from the Crystallography Open Database"}, "values": {"spontaneous_polarisation_μC_per_cm2": null, "switching_barrier_upper_bound_meV_per_atom": 285, "polar_well_depth_upper_bound_meV_per_atom": 285, "ideal_switching_field_upper_bound_MV_per_cm": 57.6, "polarisation_by_this_route_μC_per_cm2": 66.6, "its_components_along_the_axes_μC_per_cm2": {"c": 66.6}, "quanta_between_branches_μC_per_cm2": {"c": 16.7}, "shifts_along_the_polarisation_Å": {"Ag": 0.8, "Zn": 0.78, "P": 0.76, "S1": 0.27, "S2": -0.25, "S3": -0.09, "S4": 0.07}, "reference_band_gap_eV": 0.43, "reference_energy_above_the_crystal_meV_per_atom": 285, "reference_structure": {"space_group": "Pnma", "cell": {"a": 12.915, "b": 6.038, "c": 7.702}, "sites": [["Ag", "4c", 0.083, 0.25, 0.2485], ["Zn", "4c", 0.3679, 0.25, 0.9713], ["P", "4c", 0.1055, 0.25, 0.7458], ["S", "4c", 0.1841, 0.25, 0.9701], ["S", "4c", 0.1857, 0.25, 0.5263], ["S", "4c", 0.3928, 0.25, 0.2505], ["S", "4c", 0.4502, 0.25, 0.7108]]}}, "ground_state": {"method": "r²SCAN", "program": "dft", "energy_above_hull_meV_per_atom": 0, "magnetic_order": "none"}, "notes_on_the_results": {"notes": ["The polarisation is given as this route's and not as the crystal's, since the route breaks covalent bonds of P and S, and so doesn't show that a field could reverse the crystal.", "The shifts of the crystal's sites run from the reference to the crystal, and are measured from the mean of the S atoms. The largest shift in any direction is 0.85 Å, of Zn.", "The path has a gap at every point that was calculated.", "The search went on to far references, which take a large shear, or a shift of over 1.2 Å for some atom or 0.56 Å as a root mean square. Their paths' values are printed only for comparison, since a real crystal may well not switch by so long a route.", "A far one, in space group Pnna, lies 253 meV per atom above the crystal. Its unrelaxed path's barrier is 416 meV per atom, and it carries 33.8 μC/cm².", "A far one, in space group Pccn, lies 304 meV per atom above the crystal. It gives no polarisation, since on the way to it the gap closes, or falls under 0.15 eV, in r²SCAN (whose gaps are usually too narrow)."]}, "run_times": {"this_property": ["r²SCAN relaxation, 7 runs (28 atoms): from 17 s (90 k-points, 2 steps) to 27 s (18 k-points, 14 steps) on 16 vCPUs (AMD EPYC), summing to 2.5 min.", "r²SCAN single point with band energies, 11 runs (28 atoms): from 9 s (40 k-points, bands at 14 k-points) to 30 s (40 k-points, bands at 67 k-points) on 16 vCPUs (AMD EPYC), summing to 3.0 min.", "r²SCAN single point with Berry-phase polarisation, 50 runs (28 atoms, 60 k-points): 52 s to 3.0 min each on 16 vCPUs (AMD EPYC), summing to 77 min.", "The learned potential PET-OMat, screening of polarisation-switching paths (28 atoms, 6 paths): 3.5 min on 4 vCPUs (AMD EPYC).", "r²SCAN single point, 2 runs (28 atoms): 12 s (60 k-points) and 17 s (72 k-points) on 16 vCPUs (AMD EPYC).", "r²SCAN single point with Berry-phase polarisation, stopped by an error, 2 runs (28 atoms, 60 k-points): 48 to 54 s each on 16 vCPUs (AMD EPYC).", "Together these used 23 vCPU-hours."]}}